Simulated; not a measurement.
{"formula": "NaFeV2O7", "space_group": "C2", "property": "Bader charges", "method": {"name": "r²SCAN+U (U = 2.5 eV on Fe and 1 eV on V), with Bader's analysis of the density", "program": "our DFT code", "known_error": "In our tests on over 100 crystals, our DFT code's and VASP's mean charges of an element differed by 0.01 e in the median, and by about 0.3 e at most, in perchlorates, where our DFT code's match a calculation with all the electrons."}, "notes": ["A Bader charge is not an oxidation state: in a salt it's usually smaller, and in an alloy it also counts how the atoms share the space.", "Our own script averages the atoms' charges, and gives any maximum of the density on a bond between two like atoms of a non-metal or metalloid to those atoms.", "The remaining notes are on the crystal's structure and ground state.", "In our tests on oxides, the gap in r²SCAN with a U missed measured ones by 0.5 eV on average, and was about as often too wide as too narrow.", "r²SCAN+U can choose the wrong magnetic order, or give one to a crystal that really has none."], "values": {"mean_charges_e": {"Na": 0.9, "Fe": 2.03, "V": 2.31, "O": -1.08}, "mean_basin_volumes_Å3": {"Na": 8.5, "Fe": 7.7, "V": 7.4, "O": 15.6}}, "structure": {"cell": {"a": 7.147, "b": 8.405, "c": 4.789, "beta": 102.88}, "sites": [["Na", "2a", 0, 0, 0], ["Fe", "2a", 0, 0.3876, 0], ["V", "4c", 0.2102, 0.7293, 0.4153], ["O", "2b", 0, 0.8137, 0.5], ["O", "4c", 0.121, 0.212, 0.2771], ["O", "4c", 0.1547, 0.5524, 0.2515], ["O", "4c", 0.2214, 0.3603, 0.8119]], "relaxed_in": "r²SCAN+U (U = 2.5 eV on Fe and 1 eV on V)", "starting_structure": "a calculated one from the Open Quantum Materials Database"}, "ground_state": {"method": "r²SCAN+U", "program": "our DFT code", "energy_above_hull_meV_per_atom": 1, "magnetic_order": "antiferromagnetic"}, "run_times": {"this_property": ["Our DFT code, r²SCAN+U single point with Bader charges (22 atoms, 144 k-points, spin-polarised): 47 s on 16 vCPUs (Intel Xeon)."]}}